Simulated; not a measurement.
{"formula": "V2MoO8", "space_group": "C2/m", "property": "pair of antisites", "of": {"defect": "Mo and V on each other's sites", "charge": 0}, "method": {"name": "r²SCAN supercell, relaxed in a fixed cell", "program": "dft", "known_error": "It wasn't checked against measurement; in seven tests a larger cell changed it by up to 0.34 eV, and may change it by more where the two atoms aren't neighbours or leave their sites."}, "notes": ["Only the neutral defect was calculated, though in a crystal with a gap a charged one may cost less.", "The remaining notes are on the crystal's structure and ground state.", "A real form can lie above another if it is made at high pressure or temperature. DFT can also misrank two forms, as r²SCAN puts rutile above anatase, and hcp Co above bcc."], "caution": "The crystal's structure or ground state is in some doubt; see the notes after the results.", "structure": {"cell": {"a": 19.188, "b": 3.71, "c": 3.857, "beta": 90.21}, "sites": [["V", "4i", 0.1896, 0, 0.0909], ["Mo", "2a", 0, 0, 0], ["O", "2b", 0, 0.5, 0], ["O", "2c", 0, 0, 0.5], ["O", "4i", 0.0987, 0, 0.0044], ["O", "4i", 0.189, 0, 0.5025], ["O", "4i", 0.2913, 0, 0.9935]], "relaxed_in": "r²SCAN", "starting_structure": "a calculated one from the Materials Project"}, "values": {"energy_to_exchange_two_nearby_atoms_eV": null}, "ground_state": {"method": "r²SCAN", "program": "dft", "energy_above_hull_meV_per_atom": 72, "magnetic_order": "none"}, "notes_on_the_results": {"notes": ["Its energy isn't settled. The crystal itself has a lower form, into which the defect lets it relax. With both atoms back on their own sites, the supercell of 99 atoms relaxes to 27 meV per atom under the crystal, or 2.64 eV in all. There Mo has moved furthest, by 0.30 Å, and to within 0.1 Å the space group is Cm. In a supercell of 99 atoms that repeats every 11.1 Å, the calculation gave −0.25 eV for the exchange of Mo–V (3.65 Å). The swap is set against the supercell relaxed without it, which lies 2.64 eV under the undistorted crystal. A lone swap's energy in this crystal may be very different, so nothing here counts as a value. A learned potential (PET-OMat) finds the crystal itself ready to distort, as DFT does, so DFT started from the undistorted crystal. Other minima weren't looked for, and one may be lower.", "The remaining notes are on the crystal's structure and ground state.", "Another structure of this formula, one from the Materials Project in space group Cm, lies 48 meV per atom below the crystal.", "In r²SCAN, a gap as narrow as this crystal's is often half the real one, or less."]}, "run_times": {"this_property": ["The learned potential PET-OMat, relaxations of a supercell with an antisite pair (99 atoms, 1 defect position): 1.9 min on 16 vCPUs (Intel Xeon).", "r²SCAN relaxation in a fixed cell, 2 runs (99 atoms, 8 k-points): 70 s (9 steps) and 1.9 min (12 steps) on 16 vCPUs (AMD EPYC).", "r²SCAN single point, 4 runs (99 atoms): from 58 s (8 k-points, spin-polarised) to 1.9 min (36 k-points) on 16 vCPUs (AMD EPYC), summing to 5.5 min.", "r²SCAN single point, 2 runs (11 atoms): 11 s (72 k-points) and 15 s (324 k-points) on 4 vCPUs (AMD EPYC).", "Together these used 2.8 vCPU-hours.", "Its runs, timed or not, include those on the perfect crystal."]}}